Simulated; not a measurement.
{"material": "Two layers of WSi₂N₄, parallel, at −4% biaxial strain", "series": ["Two layers of WSi₂N₄, parallel: the biaxial strain changes"], "method": "Plane-wave PAW DFT in VASP, with static nuclei and a dipole correction, for a free-standing stack. It's relaxed in r²SCAN+rVV10 at 550 eV and 15×15 k-points, and again in each of rev-vdW-DF2, optB86b-vdW and LDA, on that method's own lattice. The lattice is the lone layer's, with the stated strain (positive is tensile). HSE06-D3(BJ) gives single points on the r²SCAN+rVV10 structures, at 450 eV and 6×6 k-points. Levels are generalised Kohn–Sham ones, on the mesh and the lines of symmetry, or for HSE06 on its mesh and at the main method's edges and valleys. Spin–orbit coupling is left out unless it's named, and starts with spin were tried in r²SCAN+rVV10. Each layer's type of structure is assumed, and it may never have been made in that form. The whole upper layer is shifted along the cell's long diagonal, and at each shift only its mean place in the plane is held. Each stacking keeps its symmetry, which in the hollows is threefold. Barriers and stresses are read from a Fourier series through those energies and slopes. Real bilayers switch by moving their walls, so the barrier gives no coercive field. The FFT grids are set by hand, so that compared runs share them, and VASP warns wherever one is under its accurate size.", "definitions": "In the eclipsed stacking the facing anions lie over each other, and the hollow ones are a third and two thirds of the cell's long diagonal from it. A stacking's letters are its planes' sites from the bottom, with capitals for the anions and a space between layers. Two layers are parallel if the sites run the same way from the first plane of each to its second. The binding energy is against the layers alone on the same lattice, per area of one interface, and a spacing is between the facing planes of atoms. The potential's step is the electrostatic potential in the vacuum above less that below, and so is positive where the dipole points up. An electron's vacuum level is that much higher below than above. The polarisation is the dipole per area, which is ε₀ times the step. The moved electrons are those that cross the middle of a gap as the layers are put together.", "known_errors": ["Against measurements, r²SCAN+rVV10's mean absolute error, as a share of their mean, is 16% for the steps of BN's and four dichalcogenides' parallel stacks of 2 to 6 layers (chiefly Wang et al., arXiv:2108.07659, and Cao et al., arXiv:2407.20303; 14 values, mostly too low; 18% in changes between like cases, with 13 of 16 the right way; mark met); 2.8% for a BN bilayer's steps up to 1.7 GPa (arXiv:2609.30491; 5 values, mostly too high; 13% in changes between like cases, with 10 of 10 the right way; mark met); 6% for the splittings at K between the layers of WSe₂ (2 values; 36% in changes between like cases, with 1 of 1 the right way; mark met); 7% for bilayers' shear modes (10 values, mostly too low; 29% in changes between like cases, with 4 of 4 the right way; mark met); 6% for their breathing modes (7 values, mostly too low; 48% in changes between like cases, with 5 of 5 the right way; mark met); 51% for a shear wall's width in WS₂ (Weston et al., arXiv:1911.12664, who don't define it; 1 value, too high; mark missed); 0.3% for hexagonal layers' lattice constants, against their bulk crystals' (11 values, mostly too high; 2.2% in changes between like cases, with 53 of 53 the right way; mark met); 1.6% for the distances between layers' middles, against their bulk crystals' (13 values, mostly too high; 3.4% in changes between like cases, with 67 of 67 the right way; mark met). The marks are our own, and were set beforehand.", "Barriers and binding energies weren't checked against measurements. In an early sample of these bilayers, the bridge's energy differs from the RPA's by 6% (40 cases, and 30% at worst) in r²SCAN+rVV10, and by 77% (40 cases, mostly above, and 124% at worst) in HSE06-D3(BJ). Neither the RPA nor HSE06-D3(BJ) has its own spacings, on which that energy depends steeply.", "The LDA has no long-range dispersion. Its binding energies in an early sample of bilayers differ from r²SCAN+rVV10's by 34% (144 cases, mostly below, and 50% at worst).", "In an early sample, Quantum ESPRESSO differs from VASP by 7% (47 cases, mostly below, and at worst −9.9 against +1.9 mV) in the step, and 11% (56 cases, mostly below, and 18% at worst) in the bridge's energy. Each such percentage is the sum of the differences' sizes over the sum of the values'. A later case can differ by more than the sample's worst.", "A Janus layer's own step differs between the codes through Quantum ESPRESSO's potentials, which were made for PBE. In one MoSSe layer its step is 11% under VASP's with PseudoDojo's and 5% over with SG15's, while harder potentials move VASP's by under 2%.", "Band edges and gaps weren't checked against measurements. These methods' gaps, HSE06's included, are usually under a free layer's quasiparticle gap."], "layers_from_the_bottom": [{"layer": "WSi₂N₄", "structure": "of MoSi₂N₄'s type", "r²SCAN+rVV10": {"own_lattice_constant_A": 2.895, "strain_percent": -4.0, "size_of_its_own_step_V": 0.0}}], "symmetry": "The two hollow stackings are each other's mirror images, with the same energy and opposite dipoles. So only the first is listed, and the bridge and the eclipsed stacking have no vertical dipole.", "lattice_constant_A": {"r²SCAN+rVV10": 2.779, "rev-vdW-DF2": 2.793, "optB86b-vdW": 2.792, "LDA": 2.77}, "binding_energy_in_the_lower_hollow_meV_per_A2": {"r²SCAN+rVV10": 27.8, "LDA": 8.84}, "stackings": {"first hollow": {"sites": "AbBcBbA BcCaCcB", "spacing_A": {"r²SCAN+rVV10": 2.992, "rev-vdW-DF2": 2.993, "optB86b-vdW": 2.988, "LDA": 3.017}, "potential's_step_mV": {"r²SCAN+rVV10": 83.6, "rev-vdW-DF2": 87.4, "optB86b-vdW": 87.7, "LDA": 82.6, "HSE06-D3(BJ)": 80.8}, "upward_force_left_on_the_upper_layer_eV_per_A_per_cell": {"HSE06-D3(BJ)": -0.084}, "electrons_moved_up_1e12_per_cm2": {"r²SCAN+rVV10": [-1.64]}, "rise_of_the_mean_potential_at_the_atoms_between_the_layers_mV": {"r²SCAN+rVV10": 81.6, "rev-vdW-DF2": 84.9, "rev-vdW-DF2 with spin–orbit coupling": 84.9, "optB86b-vdW": 85.1, "LDA": 80.0, "HSE06": 78.6}, "shear_mode_of_rigid_layers_per_cm": {"r²SCAN+rVV10": 13.8, "rev-vdW-DF2": 13.0, "optB86b-vdW": 13.1, "LDA": 11.9}, "breathing_mode_of_rigid_layers_per_cm": {"r²SCAN+rVV10": 28.0, "rev-vdW-DF2": 27.0, "optB86b-vdW": 27.3, "LDA": 22.2}, "gap_eV": {"r²SCAN+rVV10": 2.972, "rev-vdW-DF2": 2.518, "rev-vdW-DF2 with spin–orbit coupling": 2.336, "optB86b-vdW": 2.517, "LDA": 2.435, "HSE06": 3.457}, "valence_and_conduction_edges_against_the_vacuum_above_eV": {"r²SCAN+rVV10": [-5.665, -2.692], "rev-vdW-DF2": [-5.748, -3.23], "rev-vdW-DF2 with spin–orbit coupling": [-5.574, -3.238], "optB86b-vdW": [-5.712, -3.195], "LDA": [-5.82, -3.385], "HSE06": [-5.991, -2.534]}, "their_places": {"r²SCAN+rVV10": ["K, with 100% and 0% on the layers from the bottom", "M, with 10% and 90% on the layers from the bottom"], "rev-vdW-DF2 with spin–orbit coupling": ["K, with 100% and 0% on the layers from the bottom", "M, with 8% and 92% on the layers from the bottom"], "HSE06": ["K, with 100% and 0% on the layers from the bottom", "M, with 10% and 90% on the layers from the bottom"]}}, "bridge": {"sites": "midway between the hollows", "energy_over_the_first_hollow_meV_per_cell": {"r²SCAN+rVV10": 9.4, "LDA": 6.64, "HSE06-D3(BJ)": 14.14}, "spacing_A": {"r²SCAN+rVV10": 3.06, "LDA": 3.099}, "upward_force_left_on_the_upper_layer_eV_per_A_per_cell": {"HSE06-D3(BJ)": -0.083}}, "eclipsed": {"sites": "AbBcBbA AbBcBbA", "energy_over_the_first_hollow_meV_per_cell": {"r²SCAN+rVV10": 51.3, "rev-vdW-DF2": 44.91, "optB86b-vdW": 45.72, "LDA": 30.5, "HSE06-D3(BJ)": 77.67}, "spacing_A": {"r²SCAN+rVV10": 3.407, "rev-vdW-DF2": 3.388, "optB86b-vdW": 3.377, "LDA": 3.522}, "upward_force_left_on_the_upper_layer_eV_per_A_per_cell": {"HSE06-D3(BJ)": -0.078}}}, "sliding_between_the_hollows": {"change_in_the_step_from_the_first_to_the_second_mV": {"r²SCAN+rVV10": -167.2, "rev-vdW-DF2": -174.9, "optB86b-vdW": -175.3, "LDA": -165.1, "HSE06-D3(BJ)": -161.7}, "half_the_change_in_polarisation_pC_per_m": {"r²SCAN+rVV10": 0.74, "rev-vdW-DF2": 0.774, "optB86b-vdW": 0.776, "LDA": 0.731, "HSE06-D3(BJ)": 0.716}, "methods_agree_on_that_change's_sign": "yes", "barrier_from_the_lower_hollow_meV_per_cell": {"r²SCAN+rVV10": 9.4, "LDA": 6.64}, "barrier_from_the_lower_hollow_meV_per_A2": {"r²SCAN+rVV10": 1.404, "LDA": 1.0}, "largest_shear_stress_out_of_the_lower_hollow_MPa": {"r²SCAN+rVV10": 440.0, "rev-vdW-DF2": 388.0, "optB86b-vdW": 392.0, "LDA": 315.0}}, "lone_wall_between_opposite_domains": {"model": "These are worked out from each method's sliding curve and the layer's stiffness, by the continuum Frenkel–Kontorova model of two flat sheets that share the strain, and not from a cell with a wall in it. A shear wall runs along the slip, and a tensile one across it. The width is the slip over its steepest gradient.", "layer's_C11_and_C12_N_per_m": {"r²SCAN+rVV10": [757.1, 254.4], "rev-vdW-DF2": [703.6, 234.7], "optB86b-vdW": [703.8, 235.2], "LDA": [724.3, 248.8]}, "shear_wall's_energy_eV_per_nm": {"r²SCAN+rVV10": 1.574, "rev-vdW-DF2": 1.441, "optB86b-vdW": 1.447, "LDA": 1.296}, "shear_wall's_width_nm": {"r²SCAN+rVV10": 8.48, "rev-vdW-DF2": 8.73, "optB86b-vdW": 8.68, "LDA": 9.74}, "tensile_wall's_energy_eV_per_nm": {"r²SCAN+rVV10": 2.731, "rev-vdW-DF2": 2.496, "optB86b-vdW": 2.508, "LDA": 2.262}, "tensile_wall's_width_nm": {"r²SCAN+rVV10": 14.72, "rev-vdW-DF2": 15.12, "optB86b-vdW": 15.04, "LDA": 17.0}}, "r²SCAN+rVV10_along_the_long_diagonal": {"shift_from_the_eclipsed_stacking_A": [0.0, 0.802, 1.605, 2.006, 2.407], "energy_meV_per_cell": [51.3, 29.38, 0.0, 5.19, 9.4], "spacing_A": [3.407, 3.198, 2.992, 3.023, 3.06], "potential's_step_mV": [0.0, 18.0, 83.6, 56.8, 0.0]}, "r²SCAN+rVV10_structure_in_the_first_hollow": {"cell_A": [[2.407, -1.3897, 0.0], [2.407, 1.3897, 0.0], [0.0, 0.0, 32.0]], "fractional_positions": {"N": "0.0000 0.0000 0.2306; 0.3333 0.3333 0.3015; 0.3333 0.3333 0.3824; 0.0000 0.0000 0.4532; 0.3333 0.3333 0.5467; 0.6667 0.6667 0.6176; 0.6667 0.6667 0.6985; 0.3333 0.3333 0.7694", "Si": "0.3333 0.3333 0.2476; 0.3333 0.3333 0.4363; 0.6667 0.6667 0.5637; 0.6667 0.6667 0.7524", "W": "0.6667 0.6667 0.3420; 0.0000 0.0000 0.6580"}}, "run_times": ["r²SCAN+rVV10 relaxation in VASP, 8 runs (7 to 14 atoms): 101 to 1,266 s each on 16 vCPUs (AMD EPYC).", "r²SCAN+rVV10 relaxation in VASP, 4 runs (14 atoms): 521 to 837 s each on 32 vCPUs (AMD EPYC, Intel Xeon).", "r²SCAN+rVV10 single point and bands in VASP (14 atoms): 270 s on 32 vCPUs (AMD EPYC).", "r²SCAN+rVV10 single points in VASP (14 atoms): 1,131 s on 16 vCPUs (AMD EPYC).", "rev-vdW-DF2 relaxation in VASP, 3 runs (7 atoms): 77 to 322 s each on 8 vCPUs (AMD EPYC).", "rev-vdW-DF2 relaxation in VASP, 7 runs (7 to 14 atoms): 158 to 787 s each on 16 vCPUs (AMD EPYC, Intel Xeon).", "rev-vdW-DF2 single point and bands in VASP (14 atoms): 135 s on 32 vCPUs (AMD EPYC).", "rev-vdW-DF2 single point and bands with spin–orbit coupling in VASP (14 atoms): 907 s on 32 vCPUs (Intel Xeon).", "rev-vdW-DF2 single points in VASP (14 atoms): 408 s on 16 vCPUs (Intel Xeon).", "optB86b-vdW relaxation in VASP, 3 runs (7 atoms): 66 to 283 s each on 8 vCPUs (AMD EPYC, Intel Xeon).", "optB86b-vdW relaxation in VASP, 7 runs (7 to 14 atoms): 221 to 528 s each on 16 vCPUs (AMD EPYC, Intel Xeon).", "optB86b-vdW single point and bands in VASP (14 atoms): 144 s on 32 vCPUs (AMD EPYC).", "optB86b-vdW single points in VASP (14 atoms): 589 s on 16 vCPUs (AMD EPYC).", "LDA relaxation in VASP, 3 runs (7 atoms): 43 to 173 s each on 8 vCPUs (AMD EPYC).", "LDA relaxation in VASP, 7 runs (7 to 14 atoms): 111 to 561 s each on 16 vCPUs (AMD EPYC, Intel Xeon).", "LDA single point and bands in VASP (14 atoms): 121 s on 32 vCPUs (AMD EPYC).", "LDA single points in VASP (14 atoms): 308 s on 16 vCPUs (Intel Xeon).", "HSE06-D3(BJ) single point in VASP, 3 runs (14 atoms): 565 to 1,259 s each on 32 vCPUs (AMD EPYC).", "r²SCAN+rVV10 single points with spin in VASP (14 atoms): 1,024 s on 16 vCPUs (AMD EPYC).", "r²SCAN+rVV10 single points of the layers, together and alone, in VASP (14 atoms): 300 s on 16 vCPUs (AMD EPYC)."]}